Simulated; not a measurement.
{"formula": "CaY3Ru", "space_group": "C2/m", "property": "orbital make-up of the electronic states", "method": {"name": "r²SCAN, with Löwdin's projections of the states", "program": "our DFT code", "known_error": "In our tests on 61 crystals, our DFT code and VASP agreed within 0.05 eV on a centre and 1 point on a share nine times in ten, but another choice of orbitals often changes a share by 10 to 60% of itself, and typically moves a centre by 0.1 eV, or by 0.3 for an early metal's d and 0.7 for a metal's p."}, "notes": ["Our DFT code projects the states on free atoms' orbitals, made orthogonal by Löwdin's method, and our own script averages over energy, so counts and shares are approximate.", "A shell's centre is the mean energy of the middle 80% of its filled states, over all its element's atoms, and its marks are the means around their 10% and 90% points. Its count includes its share of the bonds, so a formally empty shell has one too.", "Energies are from the Fermi level, and states are counted down to −12 eV, or −17 for Y 4d. A shell may have gaps between its marks, so its centre is a mean and needn't be a level. Weight in a distant band can pull a mark far out, and the centre too.", "Densities of states are of both spins, and are converged to about 5%, except beside narrow peaks and in dips. Those at the Fermi level are averaged over about 0.1 eV, so beside a steep edge they take in its tail.", "The rest of the states lies in shells that aren't named, such as most elements' outer s, or in no orbital, as between the atoms. Most metals' empty p shells aren't projected on, so their neighbours' counts and shares take in part of that weight.", "The empty d shell of Ca is projected on for the shares, and not for the counts.", "The d shells of Ca and Y are wide enough to take in part of the neighbours' states, so their weight in the filled states and at the Fermi level can be too high."], "caution": "The crystal's structure or ground state is in some doubt; see the notes after the results.", "values": {"filled_shells": {"Y 4d": {"electrons_per_atom": 2.0, "centre_eV": -1.53, "lower_mark_eV": -2.7, "upper_mark_eV": -0.3}, "Ru 4d": {"electrons_per_atom": 7.6, "centre_eV": -2.05, "lower_mark_eV": -2.7, "upper_mark_eV": -1.2}}, "states_at_the_fermi_level_per_eV_per_atom": 0.72, "mean_states_per_eV_per_atom_in_ranges_from_the_fermi_level": {"−1.5 to 0 eV": 0.75, "−0.3 to 0 eV": 0.81, "0 to 0.3 eV": 1.07, "0 to 1.5 eV": 1.25}, "shares_at_the_fermi_level_percent": {"Y 4d": 60, "Ca 3d": 15, "Ru 4d": 9, "the rest": 16}, "states_at_the_fermi_level_per_eV_per_atom_of_its_element": {"Ca 3d": 0.55, "Y 4d": 0.71, "Ru 4d": 0.33}}, "structure": {"cell": {"a": 18.846, "b": 3.895, "c": 8.359, "beta": 98.21}, "sites": [["Ca", "4i", 0.0118, 0, 0.2087], ["Y", "4i", 0.2108, 0, 0.3361], ["Y", "4i", 0.3322, 0, 0.0308], ["Y", "4i", 0.4005, 0, 0.4348], ["Ru", "4i", 0.1932, 0, 0.7263]], "relaxed_in": "r²SCAN", "starting_structure": "a calculated one from the Alexandria database"}, "ground_state": {"method": "r²SCAN", "program": "our DFT code", "energy_above_hull_meV_per_atom": 78, "magnetic_order": "ferromagnetic", "kind_of_order_is_decided_in_this_method": false}, "notes_on_the_results": {"notes": ["Within 1.5 eV of the Fermi level the density of states, per eV and atom and averaged over about 0.1 eV, is highest (1.41) at +1.45 eV. Within 1.5 eV of the Fermi level it is lowest (0.66) at −0.70 eV.", "The remaining notes are on the crystal's structure and ground state.", "DFT often gives a metal weak moments that the real one lacks, so this one's may not be real."]}, "run_times": {"this_property": ["Our DFT code, r²SCAN single point with density of states, 2 runs (10 atoms, 405 k-points, 2,312-point k-mesh for the density of states, spin-polarised): 9.4 to 13 min each on 16 vCPUs (Intel Xeon).", "Of these, the runs added for the analysis of the shells (methods run: r²SCAN) used 3.4 vCPU-hours.", "Of these, the runs added for the analysis of the Fermi level (methods run: r²SCAN) used 2.5 vCPU-hours.", "A calculation may also rest on runs that weren't added for it."]}}